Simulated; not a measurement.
{"formula": "BaSr3Ir", "space_group": "P2_1", "property": "surface energy and work function", "of": {"face": "(1 0 0)", "termination": "Sr, with Ba at 0.10 Å beneath it as cut"}, "method": {"name": "r²SCAN+rVV10 on a slab", "program": "dft", "known_error": "In our r²SCAN tests, work functions were 0.2 eV too low on average and up to 0.7 (37 faces of 16 crystals), and five elements' mean surface energies within 21% of measurement; compounds' are untested."}, "notes": ["The surface stress is rough: in our test on one face of a metal, it went from 0.8 to 1.9 N/m with the mesh and the thickness.", "Layers, chains or molecules can stay where the learned potential left them, with forces under the limit, so the outer atoms' moves are unsure.", "The cut breaks 3.2 Sr–Ir (2.99 Å) bonds per nm², for the two new faces together.", "The slab is bare and stoichiometric. A learned potential (PET-OMat) chose its cut and starting positions, from which r²SCAN+rVV10 relaxed it. A reconstruction may have been missed, and no other thickness was tried.", "The values leave out spin–orbit coupling."], "values": {"surface_energy_J_per_m2": 0.61, "work_function_eV": 2.42, "tensile_surface_stress_averaged_over_directions_N_per_m": 0.4, "outer_atoms_move_out_from_slab_middle_A": {"Sr": -0.19}}, "structure": {"cell": {"a": 7.368, "b": 7.115, "c": 8.672, "beta": 89.86}, "sites": [["Ba", "2a", 0.0835, 0, 0.3619], ["Sr", "2a", 0.0694, 0.0185, 0.8865], ["Sr", "2a", 0.4243, 0.5517, 0.3593], ["Sr", "2a", 0.43, 0.5371, 0.8878], ["Ir", "2a", 0.2448, 0.7829, 0.1293]], "relaxed_in": "r²SCAN+rVV10", "starting_structure": "a calculated one from the Open Quantum Materials Database", "slab": {"atoms": 20, "thickness_A": 14.7, "surface_cell": {"a": 7.11, "b": 8.67, "gamma": 90.0}}}, "ground_state": {"method": "r²SCAN+rVV10", "program": "dft", "energy_above_hull_meV_per_atom": 16, "magnetic_order": "none"}, "notes_on_the_results": {"notes": ["Another cut of this face gives 0.63 J/m²."]}, "run_times": {"this_property": ["The learned potential PET-OMat, first guess at the structure, which DFT may not use (10 atoms): 9 s on 4 vCPUs (Intel Xeon).", "The learned potential PET-OMat, screening and relaxations of candidate slabs, 3 runs (at most 112 atoms): from 48 s (1 face) to 4.3 min (14 faces) on 16 vCPUs, summing to 6.3 min.", "r²SCAN+rVV10 relaxation in a fixed cell, 5 runs (cell with vacuum): from 28 s (20 atoms, 30 k-points, 4 steps) to 19 min (60 atoms, 12 k-points, 11 steps) on 16 vCPUs, summing to 30 min.", "r²SCAN+rVV10 single point, 9 runs: from 49 s (10 atoms, 480 k-points) to 5.9 min (60 atoms, 20 k-points, cell with vacuum) on 16 vCPUs (Intel Xeon), summing to 18 min.", "Together these used 15 vCPU-hours.", "These runs were for 5 cuts of its faces together."]}}